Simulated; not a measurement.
{"formula": "BaIrPdIn2", "space_group": "P4/nmm", "property": "orbital make-up of the electronic states", "method": {"name": "r²SCAN, with Löwdin's projections of the states", "program": "our DFT code", "known_error": "In our tests on 61 crystals, our DFT code and VASP agreed within 0.05 eV on a centre and 1 point on a share nine times in ten, but another choice of orbitals often changes a share by 10 to 60% of itself, and typically moves a centre by 0.1 eV, or by 0.3 for an early metal's d and 0.7 for a metal's p."}, "notes": ["Our DFT code projects the states on free atoms' orbitals, made orthogonal by Löwdin's method, and our own script averages over energy, so counts and shares are approximate.", "A shell's centre is the mean energy of the middle 80% of its filled states, over all its element's atoms, and its marks are the means around their 10% and 90% points. Its count includes its share of the bonds, so a formally empty shell has one too.", "Energies are from the Fermi level, and states are counted down to −12 eV, or −17 for Ba 5p, In 5s and In 5p. A shell may have gaps between its marks, so its centre is a mean and needn't be a level. Weight in a distant band can pull a mark far out, and the centre too.", "Densities of states are of both spins, and are converged to about 5%, except beside narrow peaks and in dips. Those at the Fermi level are averaged over about 0.1 eV, so beside a steep edge they take in its tail.", "The rest of the states lies in shells that aren't named, such as most elements' outer s, or in no orbital, as between the atoms. Most metals' empty p shells aren't projected on, so their neighbours' counts and shares take in part of that weight.", "The empty d shell of Ba is projected on for the shares, and not for the counts.", "The d shell of Ba is wide enough to take in part of the neighbours' states, so its weight at the Fermi level can be too high.", "These states are calculated without spin–orbit coupling, which would split Ba 5p, In 5p and Ir 5d."], "structure": {"origin_choice": 2, "cell": {"a": 4.76, "c": 10.652}, "sites": [["Ba", "2c", 0.25, 0.25, 0.2428], ["Ir", "2c", 0.25, 0.25, 0.6266], ["Pd", "2a", 0.75, 0.25, 0], ["In", "2b", 0.75, 0.25, 0.5], ["In", "2c", 0.25, 0.25, 0.8784]], "relaxed_in": "r²SCAN", "starting_structure": "a calculated one from the Open Quantum Materials Database"}, "values": {"filled_shells": {"Ba 5p": {"electrons_per_atom": 5.9, "centre_eV": -13.48, "lower_mark_eV": -13.6, "upper_mark_eV": -12.8}, "Ir 5d": {"electrons_per_atom": 8.4, "centre_eV": -1.94, "lower_mark_eV": -3.4, "upper_mark_eV": -1.0}, "Pd 4d": {"electrons_per_atom": 9.4, "centre_eV": -2.91, "lower_mark_eV": -3.9, "upper_mark_eV": -2.0}, "In 5s": {"electrons_per_atom": 1.3, "centre_eV": -5.71, "lower_mark_eV": -7.4, "upper_mark_eV": -1.8}, "In 5p": {"electrons_per_atom": 2.1, "centre_eV": -2.79, "lower_mark_eV": -6.8, "upper_mark_eV": -0.5}}, "states_at_the_fermi_level_per_eV_per_atom": 0.57, "mean_states_per_eV_per_atom_in_ranges_from_the_fermi_level": {"−1.5 to 0 eV": 0.55, "−0.3 to 0 eV": 0.5, "0 to 0.3 eV": 0.59, "0 to 1.5 eV": 0.56}, "shares_at_the_fermi_level_percent": {"In 5p": 41, "Ir 5d": 21, "Ba 5d": 15, "Pd 4d": 7, "In 5s": 6, "the rest": 10}, "states_at_the_fermi_level_per_eV_per_atom_of_its_element": {"Ba 5d": 0.44, "Ir 5d": 0.61, "Pd 4d": 0.21, "In 5s": 0.085, "In 5p": 0.59}}, "ground_state": {"method": "r²SCAN", "program": "our DFT code", "energy_above_hull_meV_per_atom": 40, "magnetic_order": "none"}, "notes_on_the_results": {"notes": ["Within 1.5 eV of the Fermi level the density of states, per eV and atom and averaged over about 0.1 eV, is highest (1.97) at the lower end of that range. Within 1.5 eV of the Fermi level it is lowest (0.31) at −0.75 eV."]}, "run_times": {"this_property": ["Our DFT code, r²SCAN single point with density of states, 2 runs (10 atoms, 256 k-points, 1,372-point k-mesh for the density of states): 24 to 28 s each on 16 vCPUs (AMD EPYC).", "Of these, the runs added for the analysis of the shells (methods run: r²SCAN) used 6.4 vCPU-minutes.", "Of these, the runs added for the analysis of the Fermi level (methods run: r²SCAN) used 7.5 vCPU-minutes.", "A calculation may also rest on runs that weren't added for it."]}}